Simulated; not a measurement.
{"formula": "MgV3O6", "space_group": "P1", "property": "refractive index and optical absorption", "method": {"name": "r²SCAN+U by independent particles, moved to HSE06's gap, without excitons, local fields, phonons or spin–orbit coupling", "program": "dft", "known_error": "We have no test on magnets, and in our tests on 54 other crystals with direct gaps over 1.2 eV, it missed the refractive index measured below the gap by 3% on average."}, "notes": ["HSE06 can hold up moments and open a false gap in a compound that is really a metal, as many with one d electron or a mixed valence are.", "The onsets share the error of HSE06's gap. In our tests on seven magnetic oxides of Ti or V, HSE06's gap was 0.9 to 2.2 eV wider than the measured one.", "Coordinates of k are in the reciprocal axes of the conventional cell.", "The remaining notes are on the crystal's structure and ground state.", "In our tests on oxides, the gap in r²SCAN with a U missed measured ones by 0.5 eV on average, and was about as often too wide as too narrow.", "r²SCAN+U can choose the wrong magnetic order, or give one to a crystal that really has none."], "caution": "Some of these results are doubtful; see the notes after them.", "structure": {"cell": {"a": 5.068, "b": 4.995, "c": 5.375, "alpha": 105.96, "beta": 104.71, "gamma": 111.2}, "sites": [["Mg", "1a", 0, 0, 0], ["V", "1a", 0.4508, 0.5509, 0.5042], ["V", "1a", 0.6522, 0.3981, 0.9883], ["V", "1a", 0.8286, 0.2012, 0.4721], ["O", "1a", 0.0233, 0.4011, 0.2527], ["O", "1a", 0.2758, 0.3349, 0.6969], ["O", "1a", 0.4467, 0.2172, 0.2246], ["O", "1a", 0.6277, 0.9773, 0.6977], ["O", "1a", 0.746, 0.8005, 0.222], ["O", "1a", 0.8384, 0.5692, 0.7342]], "relaxed_in": "r²SCAN+U (U = 1 eV on V)", "starting_structure": "a calculated one from the Materials Project"}, "values": {"refractive_index_at_long_wavelengths": 2.43, "electronic_permittivity": 5.91, "refractive_index_at_589_nm": 2.95, "refractive_index_at_589_nm_by_polarisation": {"at 20° from c": 2.39, "nearly perpendicular to the ac plane": 3.01, "at 7° from a": 3.39}, "birefringence_at_long_wavelengths": 0.543, "birefringence_at_589_nm": 1.0, "abbe_number": null, "onset_of_direct_absorption_at_1_per_μm_eV": 1.96, "onset_above_band_gap_eV": 0.24, "onset_of_direct_absorption_at_10_per_μm_eV": 2.0, "direct_absorption_at_589_nm_per_μm": 30, "efficiency_of_an_ideal_solar_cell_0.5_μm_thick_by_direct_absorption_percent": 20.0}, "ground_state": {"method": "r²SCAN+U", "program": "dft", "energy_above_hull_meV_per_atom": 95, "magnetic_order": "ferromagnetic"}, "notes_on_the_results": {"notes": ["Every transition is moved up by 1.33 eV, which makes the least direct gap 1.96 eV, as in HSE06. The band gap in HSE06 is 1.72 eV, and without phonons nothing is absorbed between the two.", "The transition across r²SCAN+U's least direct gap, at a point near k = (0.08, −0.03, 0.18), is weak: its Kane energy 2|p|²/m is 0.06 eV, as a mean over polarisations. No transition at that point up to 3.0 eV higher has a mean Kane energy of 1 eV. But absorption is strong just above that gap, so the transition across the least direct gap doesn't describe the edge.", "The polarisations' onsets lie close together: their spread, from where one reaches 1 per μm to where all do, is 0.02 eV.", "Up to 9 eV, the mean ε₂, smoothed, has peaks of 5.6 at 2.1 eV, 5.4 at 2.5 eV and 1.4 at 4.1 eV.", "Light of 589 nm lies above the direct gap, so the index there is the real part of a complex one, which we haven't tested and which can change fast with the wavelength. The mean index doesn't rise from 656 nm to 486, where it is 3.14 and 2.54, so it has no Abbe number.", "Sunlight (AM1.5G) offers 21.9 mA/cm² above the band gap of 1.72 eV, of which a film 500 nm thick on a mirror, with no reflection at its front, absorbs 15.4 by direct transitions. With only the radiative loss of a perfect absorber with that gap, a film's efficiency would be 20.0%. That is as uncertain as the absorption near the edge.", "The shift exceeds the gap that it corrects, so the strength of the absorption near the edge is uncertain. Where that absorption is strong, the index is uncertain too, even at long wavelengths. In a magnet one shift for all transitions is crude, and those within an ion's own shell, which colour many such crystals, are missing.", "The remaining notes are on the crystal's structure and ground state.", "Another structure of this formula, one from the Materials Project in space group P1 too but with its atoms arranged differently, lies 17 meV per atom below the crystal."]}, "run_times": {"this_property": ["HSE06 single point with band energies (10 atoms, 80 k-points, bands at 7 k-points, spin-polarised): 55 s on 16 vCPUs (AMD EPYC).", "r²SCAN+U single point with independent-particle optics, 2 runs (10 atoms, 8×8×8 k-mesh, spin-polarised): 1.9 min (1 k-point for the optics, 28 empty bands) and 8.7 min (42 empty bands) on 16 vCPUs (AMD EPYC).", "Together these used 3.1 vCPU-hours."]}}